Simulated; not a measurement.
{"formula": "Ir2Te2BrCl", "space_group": "Pmm2", "property": "relaxed structure and formation energy", "method": {"name": "r²SCAN+rVV10", "program": "our DFT code", "known_error": "On layered crystals in our tests, it missed measured formation enthalpies by 0.08 eV per atom and volumes by 1.9% on average. Its competing phases and elements may have used any of our builds. Put on one zero, their energies agreed within 0.13 meV per atom in nine of ten, but about one magnetic run in fifty ended in another state."}, "notes": ["The values with spin–orbit coupling rest on a further run, with no atom moved. All the others leave it out. In our tests on six compounds, our DFT code and VASP differed by 0.01 eV per atom on average in the coupling's effect on the formation energy.", "The hull is built from a list of measured and predicted phases of these elements, in the same method. Most of those were relaxed by a learned potential and then loosely by DFT, which in a few left the potential's cell as it was.", "In our tests the cohesive energies of 22 transition metals missed by 0.4 eV per atom on average, and a compound carries its elements' errors in proportion.", "A label such as Ir1 counts that element's sites, in the structure's order.", "The formation energy is relative to fcc Ir, trigonal Te, solid Br₂ and Cl₂ molecules.", "Our list of phases has no other structure of this formula, so none was compared."], "caution": "Some of these results are doubtful; see the notes after them.", "values": {"formation_energy_eV_per_atom": -0.379, "energy_above_hull_meV_per_atom": 77, "cohesive_energy_eV_per_atom": 4.21, "band_gap_eV": 0.0, "states_at_fermi_level_per_eV_per_atom": 0.05, "unenhanced_sommerfeld_coefficient_mJ_per_K2_per_mol_of_atoms": 0.11, "density_g_per_cm3": 8.55, "volume_Å3_per_atom": 24.44, "magnetic_order": "none", "formation_energy_with_spin_orbit_eV_per_atom": -0.364, "band_gap_with_spin_orbit_eV": 0.0, "states_at_fermi_level_with_spin_orbit_per_eV_per_atom": 0.05, "dimensions_of_bonding": 2, "is_polar": true, "nearest_neighbours_Å": {"Ir–Cl": 2.5, "Ir–Te": 2.57, "Ir–Br": 2.58}, "neighbours": {"Ir1": "2 Cl at 2.50 Å and 4 Te (2 at 2.57 and 2 at 2.67 Å) [IrCl₂Te₄ octahedron, angles 82 to 99°]", "Ir2": "4 Te (2 at 2.58 and 2 at 2.67 Å) and 2 Br at 2.58 Å [IrTe₄Br₂ octahedron, angles 82 to 98°]", "Te1": "4 Ir (2 at 2.58 and 2 at 2.67 Å)", "Te2": "4 Ir (2 at 2.57 and 2 at 2.67 Å)", "Br": "2 Ir at 2.58 Å (95° apart)", "Cl": "2 Ir at 2.50 Å (99° apart)"}, "shortest_distances_of_other_pairs_Å": {"Ir–Ir": 3.81}, "lowest_mixture_of_other_formulas": [{"formula": "IrTe2Cl", "space_group": "Pca2_1", "share_of_atoms": 0.667, "formation_energy_eV_per_atom": -0.556, "structure_is_from": "our own calculations"}, {"formula": "IrBr3", "space_group": "C2/m", "share_of_atoms": 0.222, "formation_energy_eV_per_atom": -0.386, "structure_is_from": "the Materials Project"}, {"formula": "Ir", "share_of_atoms": 0.111}], "energy_above_that_mixture_meV_per_atom": 77}, "structure": {"cell": {"a": 3.806, "b": 5.224, "c": 7.376}, "sites": [["Ir", "1a", 0, 0, 0], ["Ir", "1d", 0.5, 0.5, 0.3098], ["Te", "1b", 0, 0.5, 0.0734], ["Te", "1c", 0.5, 0, 0.2351], ["Br", "1b", 0, 0.5, 0.5468], ["Cl", "1c", 0.5, 0, 0.7808]], "relaxed_in": "r²SCAN+rVV10", "before_relaxation": {"source": "a calculated one, made by putting other elements into a structure from the Materials Project or the Crystallography Open Database and relaxing it with the learned potential PET-OMat", "space_group": "Pmm2", "cell": {"a": 3.841, "b": 5.259, "c": 8.678}, "sites": [["Ir", "1a", 0, 0, 0], ["Ir", "1d", 0.5, 0.5, 0.2726], ["Te", "1b", 0, 0.5, 0.0719], ["Te", "1c", 0.5, 0, 0.2002], ["Br", "1b", 0, 0.5, 0.4772], ["Cl", "1c", 0.5, 0, 0.8132]]}}, "notes_on_the_results": {"notes": ["DFT reaches this structure both by itself and after a learned potential has taken the relaxation's first steps. No distortion of lower symmetry was looked for, except any that an order of spins or orbitals brings, so the crystal may be unstable against one.", "The states at the Fermi level are averaged over about 0.1 eV. Its bands overlap so little that this average may be what gives it most of them, so they and the Sommerfeld coefficient are only rough.", "The crystal's relaxation moved far from the starting structure.", "Through its 4 Te and 2 Cl, Ir1 shares edges with 6 Ir, and corners with 2 Ir (Ir–Te–Ir 157°). Through its 4 Te and 2 Br, Ir2 shares edges with 6 Ir, and corners with 2 Ir (Ir–Te–Ir 156°).", "The strongest bonds, judged by their lengths, form layers, and the shortest contact between those is Br–Cl at 3.66 Å.", "No lower state came from starting with parallel or opposed spins.", "It has no gap, as the valence and conduction bands overlap, by at least 0.07 eV.", "With spin–orbit coupling it has no gap, as the valence and conduction bands overlap by at least 0.02 eV. Without it there is none, as they overlap by at least 0.07 eV. The two overlaps come from different k-points, so a change in them needn't all be the coupling's.", "Its bands, in r²SCAN+rVV10, touch or overlap only slightly, and that functional can close a real gap."]}, "run_times": {"relaxation_and_ground_state": ["Our DFT code, r²SCAN+rVV10 single point, 8 runs (6 atoms): from 11 s (210 k-points, light settings) to 20 s (210 k-points, spin-polarised, light settings) on 4 vCPUs (Intel Xeon), summing to 1.9 min.", "Our DFT code, r²SCAN+rVV10 single point, 4 runs (12 atoms, spin-polarised, light settings): from 12 s to 16 s (both of those: 120 k-points) on 16 vCPUs (Intel Xeon), summing to 53 s.", "Our DFT code, r²SCAN+rVV10 relaxation, 2 runs (6 atoms): 18 s (240 k-points, 7 steps) and 30 s (600 k-points, 5 steps) on 16 vCPUs (Intel Xeon).", "Our DFT code, r²SCAN+rVV10 relaxation, 3 runs (6 atoms): from 12 s (108 k-points, 2 steps) to 36 s (105 k-points, 9 steps) on 4 vCPUs (Intel Xeon), summing to 64 s.", "Our DFT code, r²SCAN+rVV10 single point with band energies, 2 runs (6 atoms, 320 k-points): 15 s (bands at 264 k-points) and 22 s (bands at 797 k-points) on 16 vCPUs (Intel Xeon).", "Our DFT code, r²SCAN+rVV10 single point with band energies, 2 runs (6 atoms, 320 k-points, bands at 14 k-points): 14 to 16 s each on 4 vCPUs (Intel Xeon).", "Our DFT code, r²SCAN+rVV10 single point with density of states (6 atoms, 128 k-points, 1,024-point k-mesh for the density of states): 10 s on 16 vCPUs (Intel Xeon).", "Our DFT code, r²SCAN+rVV10+SOC single point with density of states (6 atoms, 128 k-points, 1,024-point k-mesh for the density of states): 92 s on 16 vCPUs (Intel Xeon).", "Our DFT code, r²SCAN+rVV10+SOC single point with band energies (6 atoms, 128 k-points, bands at 15 k-points): 16 s on 16 vCPUs (Intel Xeon).", "Together these used 82 vCPU-minutes."]}}